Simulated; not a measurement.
{"formula": "RuSbTe", "space_group": "Pmn2_1", "property": "Mössbauer parameters", "of": {"nucleus": "121Sb"}, "method": {"name": "r²SCAN", "program": "dft", "known_error": "In our tests its isomer shifts missed 16 measured ones by 0.5 mm/s on average, and its quadrupole couplings missed 83 measured ones of various elements, three of them Sb's, by 10% in the median."}, "notes": ["The parameters are for atoms at rest. Velocities are for the γ ray of 37.13 keV. The coupling is eQVzz, for the ground level's tabulated quadrupole moment Q of −543 mb (Stone, IAEA, INDC(NDS)-0833, 2021).", "The isomer shift is against InSb, from the density at the nucleus by a straight line that is fitted to the measured shifts of 16 sites. In our tests that line put InSb itself at +0.47 mm/s, and not at zero. How well it ranks similar crystals hasn't been tested.", "Spin–orbit coupling is left out, which can move the gradients at and beside Sb and Te. In our tests it moved some heavy elements' by next to nothing, and Bi's in Bi₂Se₃ by over half."], "caution": "The crystal's structure or ground state is in some doubt; see the notes after the results.", "structure": {"cell": {"a": 3.675, "b": 6.573, "c": 5.613}, "sites": [["Ru", "2a", 0, 0.2466, 0], ["Sb", "2a", 0, 0.6041, 0.2054], ["Te", "2a", 0, 0.883, 0.802]], "relaxed_in": "r²SCAN", "starting_structure": "a calculated one from the Open Quantum Materials Database"}, "values": {"sites": {"Sb": {"isomer_shift_mm_per_s": -0.31, "quadrupole_coupling_mm_per_s": 12.71, "Vzz_1e21_V_per_m2": -29.0, "asymmetry": 0.77, "Vzz_axis": "at 12° to its shortest bond (to Ru)"}}}, "ground_state": {"method": "r²SCAN", "program": "dft", "energy_above_hull_meV_per_atom": 92, "magnetic_order": "none"}, "notes_on_the_results": {"notes": ["By Löwdin's projections, Sb's valence shell holds 1.67 s and 3.20 p electrons, of which the p orbital along the axis of Vzz holds 1.21 electrons, and the two across it 0.99 each on average. These counts move charge from anions to cations, so they compare only between sites with like neighbours, and to about 0.03 electron. In our tests such counts followed large changes of a gradient, but not always those of about 10%. In a few test crystals an s electron was worth about −19 mm/s of shift, and a p electron +1.", "The remaining notes are on the crystal's structure and ground state.", "The crystal lies 92 meV per atom above another structure of this formula, one from our own calculations in space group P2_1/c.", "Another structure of this formula, one from the Materials Project in space group P2_1/c, lies 74 meV per atom below the crystal."]}, "run_times": {"this_property": ["r²SCAN single point with electric field gradients (6 atoms, 2,880 k-points): 52 s on 16 vCPUs (Intel Xeon).", "r²SCAN single point with electric field gradients (6 atoms, 1,344 k-points): 74 s on 4 vCPUs (Intel Xeon).", "r²SCAN single point (6 atoms, 660 k-points): 91 s on 4 vCPUs (Intel Xeon).", "Together these used 25 vCPU-minutes."]}}